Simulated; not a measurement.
{"formula": "SO2", "space_group": "Aea2", "property": "band gap", "method": {"name": "HSE06, without phonons or spin–orbit coupling, but for the values that name the coupling", "program": "dft", "known_error": "In our tests on crystals of molecules or rare-gas atoms, HSE06's gap was 2 to 4.6 eV narrower than our G₀W₀'s and 3.8 narrower than one measured band gap, though 0.3 above one edge of absorption."}, "notes": ["HSE06's band edges were sought on its k-mesh, at points where the ground state's bands lie at or near their edges, and where its own levels pointed to a narrower gap. So a place that symmetry doesn't fix is usually taken from those bands, and is only rough.", "Coordinates of k are in the reciprocal axes of the conventional cell."], "structure": {"cell": {"a": 5.861, "b": 5.793, "c": 5.995}, "sites": [["S", "4a", 0, 0, 0], ["O", "8b", 0.1438, 0.1538, 0.127]], "relaxed_in": "r²SCAN+rVV10", "starting_structure": "a measured one from the Crystallography Open Database"}, "values": {"band_gap_eV": 4.09, "gap_type": "indirect", "valence_top_at": "zone-boundary point k = (0, 0, 1)", "conduction_bottom_at": "Γ", "least_direct_gap_eV": 4.87, "least_direct_gap_at": "near k = (0, 0.27, 0)", "band_gap_with_spin_orbit_eV": 4.09}, "ground_state": {"method": "r²SCAN+rVV10", "program": "dft", "energy_above_hull_meV_per_atom": 0, "band_gap_eV": 2.81, "magnetic_order": "none"}, "notes_on_the_results": {"notes": ["Spin–orbit coupling doesn't change the gap in r²SCAN on this structure, and so is taken not to change HSE06's.", "The remaining notes are on the crystal's structure and ground state.", "Its volume ends 8% smaller than in the measured structure from which it began. The calculation leaves out thermal and zero-point expansion."]}, "run_times": {"this_property": ["HSE06 single point with band energies (6 atoms, 108 k-points, bands at 3 k-points): 10 s on 16 vCPUs (Intel Xeon).", "r²SCAN single point, 2 runs (6 atoms): 5 s (392 k-points) and 8 s (96 k-points) on 4 vCPUs.", "r²SCAN single point with band energies, 2 runs (6 atoms, 96 k-points): 4 s (bands at 15 k-points) and 5 s (bands at 110 k-points) on 4 vCPUs (AMD EPYC).", "r²SCAN+SOC single point with band energies (6 atoms, 96 k-points, with a search for the band edges over many further k-points): 10 s on 16 vCPUs (AMD EPYC).", "Together these used 6.8 vCPU-minutes.", "Of these, the runs added for a study of the band edges with spin–orbit coupling (methods run: r²SCAN, r²SCAN+SOC) used 4.1 vCPU-minutes.", "A calculation may also rest on runs that weren't added for it."]}}